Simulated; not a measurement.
{"formula": "Cd2Zn2Te3Se", "space_group": "C2", "property": "quasiparticle band gap", "method": {"name": "G₀W₀ from r²SCAN, without phonons or spin–orbit coupling, but for the values that name the coupling", "program": "dft", "known_error": "In our tests on 16 semiconductors with heavy atoms, none an oxide, G₀W₀ from r²SCAN missed the measured band gap by 0.2 eV on average without spin–orbit coupling, and by 0.13 with it."}, "notes": ["For the gap with spin–orbit coupling, each band edge is moved as the coupling moves it in r²SCAN.", "The DFT code gives the quasiparticle levels, and our own scripts extrapolate them in plane waves and k-points and interpolate them onto a denser mesh of k-points."], "values": {"band_gap_eV": 1.98, "gap_type": "direct", "valence_top_at": "Γ", "conduction_bottom_at": "Γ", "least_direct_gap_eV": 1.98, "numerical_error_eV": 0.06, "quasiparticle_weight_at_valence_top": 0.78, "quasiparticle_weight_at_conduction_bottom": 0.8, "gap_between_the_same_states_in_r²SCAN_eV": 1.35, "gap_between_the_same_states_with_bare_exchange_eV": 7.0, "band_gap_with_spin_orbit_eV": 1.77, "least_direct_gap_with_spin_orbit_eV": 1.77}, "structure": {"cell": {"a": 13.68, "b": 6.223, "c": 6.215, "beta": 116.54}, "sites": [["Cd", "4c", 0.1208, 0, 0.8609], ["Zn", "4c", 0.12, 0.4766, 0.3829], ["Te", "2a", 0, 0.711, 0], ["Te", "4c", 0.2501, 0.2364, 0.2751], ["Se", "2b", 0, 0.2624, 0.5]], "relaxed_in": "r²SCAN+rVV10", "starting_structure": "a calculated one from the Open Quantum Materials Database"}, "ground_state": {"method": "r²SCAN+rVV10", "program": "dft", "energy_above_hull_meV_per_atom": 23, "band_gap_eV": 1.31, "band_gap_with_spin_orbit_eV": 1.1, "magnetic_order": "none"}, "notes_on_the_results": {"notes": ["G₀W₀ starts from r²SCAN without rVV10, whose gap on this structure is 1.35 eV.", "On 60 k-points, with the screening and the empty bands cut off at 100 eV, G₀W₀'s gap is an unconverged 1.93 eV. Extrapolating the mesh, from 24 and 60 points, changes that by +0.03 eV. Extrapolating the basis, by runs with harder PAW files and cutoffs of up to 260 eV on a coarser mesh, and by a remainder that is fitted to higher cutoffs in small cells, changes it by +0.02 eV. The numerical error is about ±0.06 eV, mostly from the basis."]}, "run_times": {"this_property": ["G₀W₀@r²SCAN quasiparticle energies with their ground state (8 atoms, 24 k-points, 601 bands, 100 eV screening cutoff): 18 s on 16 vCPUs (AMD EPYC).", "G₀W₀@r²SCAN quasiparticle energies with their ground state (8 atoms, 60 k-points, 601 bands, 100 eV screening cutoff): 28 s on 60 vCPUs (AMD EPYC).", "G₀W₀@r²SCAN quasiparticle energies with their ground state, 3 runs (8 atoms, 4 k-points): from 11 s (601 bands, 100 eV screening cutoff) to 33 s (1,211 bands, 165 eV screening cutoff) on 4 vCPUs (Intel Xeon), summing to 64 s.", "G₀W₀@r²SCAN quasiparticle energies with their ground state (8 atoms, 4 k-points, 2,325 bands, 260 eV screening cutoff): 30 s on 16 vCPUs (AMD EPYC).", "r²SCAN+rVV10 single point with band energies (8 atoms, 36 k-points, bands at 25 k-points): 16 s on 4 vCPUs (Intel Xeon 6975P-C).", "r²SCAN single point, 2 runs (8 atoms): 9 s (36 k-points) and 18 s (180 k-points) on 4 vCPUs.", "r²SCAN single point with band energies (8 atoms, 36 k-points, bands at 93 k-points): 13 s on 16 vCPUs (AMD EPYC).", "r²SCAN single point with band energies (8 atoms, 36 k-points, bands at 5 k-points): 16 s on 4 vCPUs (Intel Xeon Platinum 8488C).", "r²SCAN+SOC single point with band energies (8 atoms, 36 k-points, with a search for the band edges over many further k-points): 57 s on 4 vCPUs (Intel Xeon 6975P-C).", "Together these used 56 vCPU-minutes."]}}